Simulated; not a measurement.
{"title": "Diffusion of Pt through β-W, by vacancies", "series": ["Guests in β-W, on the host's site", "Pt in elemental metals, on the host's site"], "method": "Plane-wave PAW DFT in our DFT code, in a neutral periodic cell of the ideal crystal, of fixed size, at 0 K, with no zero-point energy or spin–orbit coupling. The learned potentials PET-MAD-S 1.6 and PET-OMat-S 1.0 proposed starting structures, and give none of the values. r²SCAN relaxed them with quicker settings: a 2×2×2 k-mesh, a smearing of 0.2 eV, coarser grids, larger cores for a host's late metals, and plane waves that fade out around 390 eV. r²SCAN's energies are single points at those structures, on a 5×5×5 mesh (interpolated from a coarser one) with that cutoff at 570 eV and a search for lower electronic and magnetic states, and are extrapolated from a smearing of 0.1 eV to none. PBEsol, RPBE and optB86b-vdW gave single points on the coarse mesh, with spin only where r²SCAN has moments and with those structures stretched to each one's own lattice, and take r²SCAN's correction for the mesh.", "search": "As the barrier was high, each potential led a search of its own. In the one that is kept, the potential found 16 forms and tried 54 paths between them. Over both, r²SCAN made 42 relaxations, screened the saddles that could matter by single points, and made 10 climbing-image elastic bands, from bent starts. No saddle's vibrations were calculated. The search allows one vacancy, within 5.1 Å of the guest, and at most one host atom on a wrong site, so it leaves out clusters of vacancies. This is diffusion through the perfect lattice, while in a real film grain boundaries are often much faster.", "definitions": "The migration barrier is the highest saddle of the lowest path found on which the guest can travel without end, over the defect's lowest form. The pair has to travel as a whole, so the vacancy must also get round the guest, or leave it and come back. A binding energy is positive where the two attract. The activation energies are the highest saddle over the lone guest on its site, with and without the cost of making the vacancy, and hold at low temperature while few guests are paired. But where a vacancy costs less than the binding energy, most guests on these sites are paired in equilibrium, so the one with equilibrium vacancies counts from the pair, and equals the migration barrier. Clusters aren't allowed for. A guest that prefers another sort of site has to pay that difference too. A removed host atom joins the host. A relaxation volume is by how much the defect would swell a free crystal, and directions are on the conventional cell's three axes.", "known_errors": "Against measurements, the main method's activation energies were 7% off on average (0.23 eV, and at worst 32% too low, for Pt in Pt) for self-diffusion in 9 metals, and 6% off on average (0.22 eV, and at worst 17% too high, for Al in Zr) for 14 solutes in Ni, W, Ti and Zr. Differences between guests in one host were off by 0.28 eV, which is 74% of their mean size, and 10 of the 11 over 0.3 eV had the right sign. That misses our mark for the differences. The barrier wasn't checked apart from the other terms. In tests, a final mesh 1.6 times as dense moved 9 barriers by 0.01 eV on average (0.4% of their size, and 0.03 eV at most), and 21 vacancies' formation energies by 0.03 eV on average (1.4% of their size, and 0.13 eV at most). Cells of twice the size moved 14 barriers by 0.09 eV on average (3.0% of their size, and 0.39 eV at most), and 12 vacancies' formation energies by 0.07 eV on average (2.3% of their size, and 0.29 eV at most). VASP in our DFT code's place moved 7 barriers by 0.01 eV on average (0.3% of their size, and 0.02 eV at most), and 4 vacancies' formation energies by 0.01 eV on average (0.3% of their size, and 0.02 eV at most). The search can miss a lower path or form. Of 53 routes that a test searched again, twice as hard and with other potentials, 4 ended with a saddle or a resting form over 0.1 eV lower, and 2 with one that much higher, by up to 23% of the barrier. Binding energies are less sure in proportion. The denser mesh moved 7 of them by 0.03 eV on average (9% of their size, and 0.06 eV at most), and the larger cells moved 10 by 0.04 eV (10%, and 0.14 eV at most).", "host": {"name": "β-W", "structure": "A15 (the β phase)", "space_group": "Pm-3n (223)", "r²SCAN lattice constants, Å": [5.054, 5.054, 5.054], "r²SCAN bulk modulus, GPa": 314, "supercell": "128 sites, at least 14.29 Å from their images"}, "values": {"migration barrier, eV": {"r²SCAN": 3.68, "PBEsol": 3.5, "RPBE": 3.39, "optB86b-vdW": 3.39}, "vacancy's formation energy, eV": {"r²SCAN": 3.76, "PBEsol": 3.75, "RPBE": 3.47, "optB86b-vdW": 3.61}, "activation energy with equilibrium vacancies, eV": {"r²SCAN": 6.99, "PBEsol": 6.88, "RPBE": 6.45, "optB86b-vdW": 6.62}, "binding energy of the lowest pair, eV": {"r²SCAN": 0.45, "PBEsol": 0.38, "RPBE": 0.41, "optB86b-vdW": 0.38}, "activation energy at a fixed concentration of vacancies, eV": {"r²SCAN": 3.23, "PBEsol": 3.12, "RPBE": 2.98, "optB86b-vdW": 3.01}, "the path's highest hop that moves the guest": {"in which": "the guest moves 2.73 Å", "its top over the lowest pair, eV": {"r²SCAN": 3.05, "PBEsol": 2.95, "RPBE": 2.77, "optB86b-vdW": 2.81}}, "directions": "That barrier is for travel in all three dimensions.", "agreement": "r²SCAN, PBEsol, RPBE and optB86b-vdW put the migration barrier from 3.39 to 3.68 eV, a spread of 8% of r²SCAN's value."}, "rates": {"about": "Each is log₁₀ of a rate in s⁻¹, as ν exp(−E/kT) with that functional's energy. ν is 3.3 THz, the frequency in a sine-shaped well of the limiting hop's r²SCAN height, length and mass. That leaves out the entropy and the number of equivalent hops, which can add two or more decades, and an error of 0.1 eV is 0.75 decades at 400 °C.", "one pair's passages over the highest saddle": {"100 °C": {"r²SCAN": -37.2, "PBEsol": -34.8, "RPBE": -33.3, "optB86b-vdW": -33.3}, "400 °C": {"r²SCAN": -15.1, "PBEsol": -13.7, "RPBE": -12.9, "optB86b-vdW": -12.9}, "800 °C": {"r²SCAN": -4.8, "PBEsol": -3.9, "RPBE": -3.4, "optB86b-vdW": -3.4}}, "one guest atom's, with equilibrium vacancies": {"100 °C": {"r²SCAN": -81.9, "PBEsol": -80.4, "RPBE": -74.6, "optB86b-vdW": -76.9}, "400 °C": {"r²SCAN": -39.8, "PBEsol": -39.0, "RPBE": -35.8, "optB86b-vdW": -37.1}, "800 °C": {"r²SCAN": -20.3, "PBEsol": -19.8, "RPBE": -17.8, "optB86b-vdW": -18.6}}}, "the lowest form, in r²SCAN": {"form": "The guest is on a site of W, 0.02 Å from its centre. Empty site: W (2.8 Å from the guest).", "guest's nearest atoms' distances, Å": {"W": [2.78, 2.8, 2.8, 2.82, 2.82, 2.82, 2.83, 2.83, 2.83, 2.83, 2.83]}, "guest's Bader charge, e": -1.54, "guest's Bader volume, Å³": 20.6, "guest's moment, μB": 0.0, "relaxation volume, Å³": -8.2, "atoms around the guest (x y z from it, Å)": "W -1.11 0.00 2.55; W 2.49 1.27 0.04; W 2.49 -1.27 0.04; W -1.27 0.00 -2.51; W -0.01 -2.53 -1.26; W -0.01 2.53 -1.26; W 1.27 0.00 -2.53; W -2.53 1.27 0.01; W -2.53 -1.27 0.01; W -0.01 -2.53 1.27; W -0.01 2.53 1.27"}, "the highest saddle, in r²SCAN": {"on a hop in which": "an atom of W moves 2.68 Å", "that atom's nearest atoms' distances, Å": {"W": [2.56, 2.58, 2.73, 2.78, 2.95, 3.17, 3.21], "Pt": [2.56]}, "guest's nearest atoms' distances, Å": {"W": [2.56, 2.58, 2.67, 2.81, 2.84, 2.98, 2.99, 3.03, 3.06, 3.2, 3.2, 3.21, 3.24]}, "guest's Bader charge, e": -1.26, "guest's Bader volume, Å³": 20.0, "guest's moment, μB": 0.0, "relaxation volume, Å³": -6.1, "atoms around the guest (x y z from it, Å)": "W -2.12 0.05 -1.44; W 2.57 0.02 -0.16; W -1.28 0.02 2.35; W 1.29 -2.49 -0.16; W 1.29 2.53 -0.16; W 1.30 -1.25 2.37; W 1.30 1.29 2.36; W -1.24 -2.53 1.12; W -1.24 2.56 1.12; W -1.23 -2.58 -1.42; W 1.23 -1.25 -2.68; W 1.23 1.29 -2.68; W -1.23 2.64 -1.43"}, "path": {"about": "Energies here are r²SCAN's with the quicker settings, over form A, which is the lowest with the final ones. These hops can be repeated without end, and each round advances the guest by 2.92 Å along [1 1 1] on average.", "forms": {"A": {"energy, eV": 0.0, "form": "The guest is on a site of W, 0.02 Å from its centre. Empty site: W (2.8 Å from the guest)."}, "B": {"energy, eV": 0.75, "form": "The guest is on a site of W, 0.03 Å from its centre. Empty site: W (4.4 Å from the guest)."}, "C": {"energy, eV": 1.59, "form": "The guest is on a site of W, 0.11 Å from its centre. Empty site: W (2.7 Å from the guest)."}, "D": {"energy, eV": 0.7, "form": "The guest is on a site of W, 0.19 Å from its centre. Empty site: W (2.3 Å from the guest)."}}, "hops": [{"from": "A", "to": "B", "in which": "an atom of W moves 2.69 Å", "top, eV": 3.17}, {"from": "B", "to": "A", "in which": "an atom of W moves 2.69 Å", "top, eV": 3.17}, {"from": "A", "to": "C", "in which": "the guest moves 2.73 Å", "top, eV": 3.08}, {"from": "C", "to": "D", "in which": "an atom of W moves 2.68 Å", "top, eV": 3.68}, {"from": "D", "to": "C", "in which": "an atom of W moves 2.68 Å", "top, eV": 3.68}, {"from": "C", "to": "A", "in which": "the guest moves 2.73 Å", "top, eV": 3.08}]}, "run_times": ["r²SCAN relaxation of the perfect supercell, in our DFT code (128 atoms): 149 s on 16 vCPUs (AMD EPYC).", "r²SCAN single points at the full cutoff, on the fine mesh with a search for lower electronic states, and on the coarse mesh, in our DFT code, 7 runs (127 to 128 atoms): 56 to 70 s each on one H100.", "single points in PBEsol, RPBE, optB86b-vdW, in our DFT code, 4 runs (127 to 128 atoms): 12 to 41 s each on one H100.", "relaxations of a reference crystal or molecule in each functional, in our DFT code, 6 runs (1 to 8 atoms): 9 to 31 s each on 8 vCPUs (AMD EPYC, AMD EPYC 9755).", "a search for forms and paths with the learned potential PET-OMat-S 1.0, which only proposes structures (127 atoms): 468 s on 8 vCPUs (AMD EPYC).", "a stretch of the search for the lowest path, which is many r²SCAN relaxations and elastic bands, in our DFT code, 2 runs (127 atoms): 247 to 252 s each on one H100.", "a search for forms and paths with the learned potential PET-MAD-S 1.6, which only proposes structures (127 atoms): 1,035 s on 8 vCPUs (AMD EPYC).", "a search for single sites' forms with the learned potential PET-OMat-S 1.0, which only proposes structures, 2 runs (127 to 128 atoms): 80 to 519 s each on 4 vCPUs (AMD EPYC).", "r²SCAN relaxations of one site, in our DFT code, 2 runs (127 to 128 atoms): 580 to 722 s each on 8 vCPUs (Intel Xeon, Intel Xeon 6975P-C)."]}